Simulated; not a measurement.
{"series": "Responses to fields and strains: ZrO2 with 6 X on cation sites and 3 anion vacancies, in a cell of 32 formula units, stress-free", "what_changes": "the element X", "about": "These values are gathered from the members' own records, and the series may have further members that aren't given here. A pair of members is compared in the methods that have both. The methods disagree on it if two put it in opposite orders, each by more than any stated margin, and it's otherwise too close to tell if one is within that margin. Signs are counted likewise. A percentage is null where the mean size is within the margin. Agreement between methods doesn't show that they're right.", "quantities": [{"quantity": "the polar phase's mean static permittivity", "methods_and_checks": ["DFT, for one domain at 0 K, from structures that the learned potential PET-MAD proposed. Each functional has its own relaxations. Against measurements, the static permittivity of stress-free cells in r²SCAN+rVV10 had errors of −31 to +145% (8 values) in HfO2 and its alloys and −11 to +27% (6 values) in ZrO2 and its alloys."], "members": [{"member": "Al", "note": "In every method the polar cell lies 29 to 35% of the way from the pure phase to the tetragonal phase, so its piezoelectric constants can be far from an undistorted one's.", "r²SCAN+rVV10": 25.5, "r²SCAN": 26.4, "PBEsol": 28.4, "LDA": 25.8, "HSE06": 26.1}, {"member": "Y", "note": "In every method the polar cell lies 37 to 38% of the way from the pure phase to the tetragonal phase, so its piezoelectric constants can be far from an undistorted one's. Of two searches for the stress-free polar phase, before any neutral vacancy was added, the less distorted cell was kept, which lay 37% of the way to another phase or variant. The other, at 41%, was 8 meV per formula unit lower in r²SCAN+rVV10.", "r²SCAN+rVV10": 29.0, "r²SCAN": 28.7, "PBEsol": 30.2, "HSE06": 27.4}, {"member": "La", "note": "No value in r²SCAN+rVV10. It distorted past our own limits for counting it as that phase, or changed its variant."}, {"member": "Gd", "note": "In every method the polar cell lies 34 to 40% of the way from the pure phase to the tetragonal phase, so its piezoelectric constants can be far from an undistorted one's. Of two searches for the stress-free polar phase, before any neutral vacancy was added, the less distorted cell was kept, which lay 34% of the way to another phase or variant. The other, at 42%, was 13 meV per formula unit lower in r²SCAN+rVV10. The polar phase's ions don't respond linearly to strains of ±0.5% in r²SCAN+rVV10, so its linear values may hold only for much smaller ones.", "r²SCAN+rVV10": 28.5, "r²SCAN": 28.5, "PBEsol": 29.5, "LDA": 32.6, "HSE06": 27.4}, {"member": "Sc", "note": "In HSE06 the polar cell lies 25% of the way from the pure phase to the tetragonal phase, so its piezoelectric constants can be far from an undistorted one's. Of two searches for the stress-free polar phase, before any neutral vacancy was added, the less distorted cell was kept, which lay 23% of the way to another phase or variant. The other, at 27%, was 17 meV per formula unit lower in r²SCAN+rVV10.", "r²SCAN+rVV10": 28.4, "r²SCAN": 28.7, "PBEsol": 29.3, "HSE06": 27.7}, {"member": "Nd", "note": "No value in r²SCAN+rVV10. It relaxed to a structure nearer to the tetragonal phase."}, {"member": "Sm", "note": "In every method the polar cell lies 41 to 43% of the way from the pure phase to the tetragonal phase, so its piezoelectric constants can be far from an undistorted one's. The polar phase's ions don't respond linearly to fields of ±1 MV/cm in r²SCAN+rVV10, so its linear values may hold only for much smaller ones.", "r²SCAN+rVV10": 30.5, "r²SCAN": 30.9, "PBEsol": 31.0, "HSE06": 29.9}, {"member": "Dy", "note": "In every method the polar cell lies 36 to 37% of the way from the pure phase to the tetragonal phase, so its piezoelectric constants can be far from an undistorted one's. Of two searches for the stress-free polar phase, before any neutral vacancy was added, the less distorted cell was kept, which lay 36% of the way to another phase or variant. The other, at 42%, was 10 meV per formula unit lower in r²SCAN+rVV10.", "r²SCAN+rVV10": 28.5, "r²SCAN": 28.6, "PBEsol": 29.8, "HSE06": 27.3}, {"member": "Er", "note": "In every method the polar cell lies 37 to 38% of the way from the pure phase to the tetragonal phase, so its piezoelectric constants can be far from an undistorted one's. Of two searches for the stress-free polar phase, before any neutral vacancy was added, the less distorted cell was kept, which lay 38% of the way to another phase or variant. The other, at 40%, was 6 meV per formula unit lower in r²SCAN+rVV10. The polar phase's ions don't respond linearly to fields of ±1 MV/cm in r²SCAN+rVV10, so its linear values may hold only for much smaller ones.", "r²SCAN+rVV10": 29.8, "r²SCAN": 29.0, "PBEsol": 30.6, "HSE06": 27.4}, {"member": "Yb", "note": "In every method the polar cell lies 38 to 41% of the way from the pure phase to the tetragonal phase, so its piezoelectric constants can be far from an undistorted one's.", "r²SCAN+rVV10": 28.2, "r²SCAN": 29.3, "PBEsol": 29.8, "LDA": 28.4, "HSE06": 28.2}, {"member": "Lu", "note": "In every method the polar cell lies 37 to 40% of the way from the pure phase to the tetragonal phase, so its piezoelectric constants can be far from an undistorted one's.", "r²SCAN+rVV10": 27.9, "r²SCAN": 29.1, "PBEsol": 29.6, "LDA": 27.9, "HSE06": 28.2}, {"member": "Sb", "r²SCAN+rVV10": 26.7, "r²SCAN": 27.6, "PBEsol": 28.5, "LDA": 26.7, "HSE06": 27.4}, {"member": "Bi", "note": "Its own record lists a doubt. Of two searches for the stress-free polar phase, before any neutral vacancy was added, the less distorted cell was kept, which lay 17% of the way to another phase or variant. The other, at 26%, was 4 meV per formula unit lower in r²SCAN+rVV10.", "r²SCAN+rVV10": 29.0, "r²SCAN": 30.3, "PBEsol": 32.0, "LDA": 28.5, "HSE06": 30.5}, {"member": "Cr", "note": "In r²SCAN+rVV10, r²SCAN and HSE06 the polar cell lies 27 to 30% of the way from the pure phase to the tetragonal phase, so its piezoelectric constants can be far from an undistorted one's. The polar phase's ions don't respond linearly to fields of ±1 MV/cm in r²SCAN+rVV10, so its linear values may hold only for much smaller ones.", "r²SCAN+rVV10": 27.8, "r²SCAN": 27.0, "PBEsol": 26.6, "HSE06": 25.8}, {"member": "Fe", "note": "Its own record lists a doubt. In PBEsol the polar phase's gap is under 0.6 eV, where a functional's error in the gap can weigh heavily on the responses.", "r²SCAN+rVV10": 31.8, "r²SCAN": 29.5, "PBEsol": 29.9, "HSE06": 27.5}, {"member": "Pr", "note": "No value in r²SCAN+rVV10. It relaxed to a structure nearer to the tetragonal phase."}, {"member": "Tb", "note": "In every method the polar cell lies 35 to 36% of the way from the pure phase to the tetragonal phase, so its piezoelectric constants can be far from an undistorted one's. Of two searches for the stress-free polar phase, before any neutral vacancy was added, the less distorted cell was kept, which lay 36% of the way to another phase or variant. The other, at 42%, was 11 meV per formula unit lower in r²SCAN+rVV10.", "r²SCAN+rVV10": 28.3, "r²SCAN": 28.5, "PBEsol": 29.6, "HSE06": 27.3}, {"member": "Ho", "note": "In every method the polar cell lies 37% of the way from the pure phase to the tetragonal phase, so its piezoelectric constants can be far from an undistorted one's. Of two searches for the stress-free polar phase, before any neutral vacancy was added, the less distorted cell was kept, which lay 37% of the way to another phase or variant. The other, at 41%, was 8 meV per formula unit lower in r²SCAN+rVV10.", "r²SCAN+rVV10": 29.0, "r²SCAN": 28.8, "PBEsol": 30.1, "HSE06": 27.3}, {"member": "Tm", "note": "In every method the polar cell lies 39 to 42% of the way from the pure phase to the tetragonal phase, so its piezoelectric constants can be far from an undistorted one's.", "r²SCAN+rVV10": 28.4, "r²SCAN": 29.5, "PBEsol": 30.0, "LDA": 29.0, "HSE06": 28.3}], "agreement": {"margin": 0.3, "all methods": {"on_each_member's_sign": {"agree": 16, "disagree": 0}, "on_each_pair's_order": {"agree": 44, "disagree": 29, "too_close_to_tell": 47}}, "r²SCAN against r²SCAN+rVV10": {"on_each_member's_sign": {"agree": 16, "disagree": 0}, "on_each_pair's_order": {"agree": 70, "disagree": 14, "too_close_to_tell": 36}, "mean_difference": 0.194, "mean_absolute_difference_as_percent_of_the_mean_size": 2.6, "mean_absolute_difference_in_changes_between_members_as_percent_of_their_mean_size": 68.4}, "PBEsol against r²SCAN+rVV10": {"on_each_member's_sign": {"agree": 16, "disagree": 0}, "on_each_pair's_order": {"agree": 77, "disagree": 7, "too_close_to_tell": 36}, "mean_difference": 1.1, "mean_absolute_difference_as_percent_of_the_mean_size": 5.2, "mean_absolute_difference_in_changes_between_members_as_percent_of_their_mean_size": 85.2}, "HSE06 against r²SCAN+rVV10": {"on_each_member's_sign": {"agree": 16, "disagree": 0}, "on_each_pair's_order": {"agree": 48, "disagree": 22, "too_close_to_tell": 50}, "mean_difference": -0.85, "mean_absolute_difference_as_percent_of_the_mean_size": 4.3, "mean_absolute_difference_in_changes_between_members_as_percent_of_their_mean_size": 103.8}, "LDA against r²SCAN+rVV10": {"on_each_member's_sign": {"agree": 7, "disagree": 0}, "on_each_pair's_order": {"agree": 14, "disagree": 2, "too_close_to_tell": 5}, "mean_difference": 0.671, "mean_absolute_difference_as_percent_of_the_mean_size": 2.9, "mean_absolute_difference_in_changes_between_members_as_percent_of_their_mean_size": 104.8}}}, {"quantity": "the polar phase's e33, in C/m²", "methods_and_checks": ["DFT, for one domain at 0 K, from structures that the learned potential PET-MAD proposed. Each functional has its own relaxations. Signs are for an axis along the polarisation, as counted from the fluorite structure. This quantity wasn't checked against measurements in HfO2 or ZrO2."], "members": [{"member": "Al", "note": "In every method the polar cell lies 29 to 35% of the way from the pure phase to the tetragonal phase, so its piezoelectric constants can be far from an undistorted one's.", "r²SCAN": -0.55, "PBEsol": -1.29, "LDA": -0.6, "HSE06": -0.66}, {"member": "Y", "note": "In every method the polar cell lies 37 to 38% of the way from the pure phase to the tetragonal phase, so its piezoelectric constants can be far from an undistorted one's. Of two searches for the stress-free polar phase, before any neutral vacancy was added, the less distorted cell was kept, which lay 37% of the way to another phase or variant. The other, at 41%, was 8 meV per formula unit lower in r²SCAN+rVV10.", "r²SCAN": 0.01, "PBEsol": 0.03, "HSE06": 0.11}, {"member": "La", "note": "No value in r²SCAN+rVV10. It distorted past our own limits for counting it as that phase, or changed its variant."}, {"member": "Gd", "note": "In every method the polar cell lies 34 to 40% of the way from the pure phase to the tetragonal phase, so its piezoelectric constants can be far from an undistorted one's. Of two searches for the stress-free polar phase, before any neutral vacancy was added, the less distorted cell was kept, which lay 34% of the way to another phase or variant. The other, at 42%, was 13 meV per formula unit lower in r²SCAN+rVV10. The polar phase's ions don't respond linearly to strains of ±0.5% in r²SCAN+rVV10, so its linear values may hold only for much smaller ones.", "r²SCAN": -0.28, "HSE06": -0.17}, {"member": "Sc", "note": "In HSE06 the polar cell lies 25% of the way from the pure phase to the tetragonal phase, so its piezoelectric constants can be far from an undistorted one's. Of two searches for the stress-free polar phase, before any neutral vacancy was added, the less distorted cell was kept, which lay 23% of the way to another phase or variant. The other, at 27%, was 17 meV per formula unit lower in r²SCAN+rVV10.", "PBEsol": -0.37, "HSE06": 0.0}, {"member": "Nd", "note": "No value in r²SCAN+rVV10. It relaxed to a structure nearer to the tetragonal phase."}, {"member": "Sm", "note": "In every method the polar cell lies 41 to 43% of the way from the pure phase to the tetragonal phase, so its piezoelectric constants can be far from an undistorted one's. The polar phase's ions don't respond linearly to fields of ±1 MV/cm in r²SCAN+rVV10, so its linear values may hold only for much smaller ones.", "PBEsol": 0.11}, {"member": "Dy", "note": "In every method the polar cell lies 36 to 37% of the way from the pure phase to the tetragonal phase, so its piezoelectric constants can be far from an undistorted one's. Of two searches for the stress-free polar phase, before any neutral vacancy was added, the less distorted cell was kept, which lay 36% of the way to another phase or variant. The other, at 42%, was 10 meV per formula unit lower in r²SCAN+rVV10.", "r²SCAN": -0.1, "PBEsol": -0.1, "HSE06": -0.03}, {"member": "Er", "note": "In every method the polar cell lies 37 to 38% of the way from the pure phase to the tetragonal phase, so its piezoelectric constants can be far from an undistorted one's. Of two searches for the stress-free polar phase, before any neutral vacancy was added, the less distorted cell was kept, which lay 38% of the way to another phase or variant. The other, at 40%, was 6 meV per formula unit lower in r²SCAN+rVV10. The polar phase's ions don't respond linearly to fields of ±1 MV/cm in r²SCAN+rVV10, so its linear values may hold only for much smaller ones.", "PBEsol": 0.1, "HSE06": 0.14}, {"member": "Yb", "note": "In every method the polar cell lies 38 to 41% of the way from the pure phase to the tetragonal phase, so its piezoelectric constants can be far from an undistorted one's.", "r²SCAN": 0.24, "PBEsol": 0.28, "LDA": -0.24}, {"member": "Lu", "note": "In every method the polar cell lies 37 to 40% of the way from the pure phase to the tetragonal phase, so its piezoelectric constants can be far from an undistorted one's.", "r²SCAN": 0.28, "LDA": -0.16, "HSE06": 0.38}, {"member": "Sb", "r²SCAN": -0.85, "PBEsol": -0.95, "LDA": -1.05, "HSE06": -1.11}, {"member": "Bi", "note": "Its own record lists a doubt. Of two searches for the stress-free polar phase, before any neutral vacancy was added, the less distorted cell was kept, which lay 17% of the way to another phase or variant. The other, at 26%, was 4 meV per formula unit lower in r²SCAN+rVV10.", "PBEsol": -1.06, "LDA": -1.24, "HSE06": -0.95}, {"member": "Cr", "note": "In r²SCAN+rVV10, r²SCAN and HSE06 the polar cell lies 27 to 30% of the way from the pure phase to the tetragonal phase, so its piezoelectric constants can be far from an undistorted one's. The polar phase's ions don't respond linearly to fields of ±1 MV/cm in r²SCAN+rVV10, so its linear values may hold only for much smaller ones.", "r²SCAN": -1.52, "PBEsol": -1.53, "HSE06": -1.59}, {"member": "Fe", "note": "Its own record lists a doubt. In PBEsol the polar phase's gap is under 0.6 eV, where a functional's error in the gap can weigh heavily on the responses.", "r²SCAN": -2.51, "PBEsol": -2.25, "HSE06": -2.25}, {"member": "Pr", "note": "No value in r²SCAN+rVV10. It relaxed to a structure nearer to the tetragonal phase."}, {"member": "Tb", "note": "In every method the polar cell lies 35 to 36% of the way from the pure phase to the tetragonal phase, so its piezoelectric constants can be far from an undistorted one's. Of two searches for the stress-free polar phase, before any neutral vacancy was added, the less distorted cell was kept, which lay 36% of the way to another phase or variant. The other, at 42%, was 11 meV per formula unit lower in r²SCAN+rVV10.", "HSE06": -0.1}, {"member": "Ho", "note": "In every method the polar cell lies 37% of the way from the pure phase to the tetragonal phase, so its piezoelectric constants can be far from an undistorted one's. Of two searches for the stress-free polar phase, before any neutral vacancy was added, the less distorted cell was kept, which lay 37% of the way to another phase or variant. The other, at 41%, was 8 meV per formula unit lower in r²SCAN+rVV10.", "r²SCAN": -0.01, "PBEsol": 0.0}, {"member": "Tm", "note": "In every method the polar cell lies 39 to 42% of the way from the pure phase to the tetragonal phase, so its piezoelectric constants can be far from an undistorted one's.", "PBEsol": 0.29, "LDA": -0.26, "HSE06": 0.26}]}, {"quantity": "the polar phase's d33 with its plane clamped, in pm/V", "methods_and_checks": ["DFT, for one domain at 0 K, from structures that the learned potential PET-MAD proposed. Each functional has its own relaxations. Signs are for an axis along the polarisation, as counted from the fluorite structure. This quantity wasn't checked against measurements in HfO2 or ZrO2."], "members": [{"member": "Al", "note": "In every method the polar cell lies 29 to 35% of the way from the pure phase to the tetragonal phase, so its piezoelectric constants can be far from an undistorted one's.", "r²SCAN": -1.17, "PBEsol": -3.17, "LDA": -1.26, "HSE06": -1.44}, {"member": "Y", "note": "In every method the polar cell lies 37 to 38% of the way from the pure phase to the tetragonal phase, so its piezoelectric constants can be far from an undistorted one's. Of two searches for the stress-free polar phase, before any neutral vacancy was added, the less distorted cell was kept, which lay 37% of the way to another phase or variant. The other, at 41%, was 8 meV per formula unit lower in r²SCAN+rVV10."}, {"member": "La", "note": "No value in r²SCAN+rVV10. It distorted past our own limits for counting it as that phase, or changed its variant."}, {"member": "Gd", "note": "In every method the polar cell lies 34 to 40% of the way from the pure phase to the tetragonal phase, so its piezoelectric constants can be far from an undistorted one's. Of two searches for the stress-free polar phase, before any neutral vacancy was added, the less distorted cell was kept, which lay 34% of the way to another phase or variant. The other, at 42%, was 13 meV per formula unit lower in r²SCAN+rVV10. The polar phase's ions don't respond linearly to strains of ±0.5% in r²SCAN+rVV10, so its linear values may hold only for much smaller ones.", "r²SCAN": -0.81, "PBEsol": -0.82, "LDA": 0.06, "HSE06": -0.49}, {"member": "Sc", "note": "In HSE06 the polar cell lies 25% of the way from the pure phase to the tetragonal phase, so its piezoelectric constants can be far from an undistorted one's. Of two searches for the stress-free polar phase, before any neutral vacancy was added, the less distorted cell was kept, which lay 23% of the way to another phase or variant. The other, at 27%, was 17 meV per formula unit lower in r²SCAN+rVV10.", "r²SCAN": 0.99, "PBEsol": -0.45, "HSE06": 1.3}, {"member": "Nd", "note": "No value in r²SCAN+rVV10. It relaxed to a structure nearer to the tetragonal phase."}, {"member": "Sm", "note": "In every method the polar cell lies 41 to 43% of the way from the pure phase to the tetragonal phase, so its piezoelectric constants can be far from an undistorted one's. The polar phase's ions don't respond linearly to fields of ±1 MV/cm in r²SCAN+rVV10, so its linear values may hold only for much smaller ones.", "r²SCAN": -0.13, "PBEsol": 0.3, "HSE06": -0.5}, {"member": "Dy", "note": "In every method the polar cell lies 36 to 37% of the way from the pure phase to the tetragonal phase, so its piezoelectric constants can be far from an undistorted one's. Of two searches for the stress-free polar phase, before any neutral vacancy was added, the less distorted cell was kept, which lay 36% of the way to another phase or variant. The other, at 42%, was 10 meV per formula unit lower in r²SCAN+rVV10.", "r²SCAN": -0.28, "PBEsol": -0.3}, {"member": "Er", "note": "In every method the polar cell lies 37 to 38% of the way from the pure phase to the tetragonal phase, so its piezoelectric constants can be far from an undistorted one's. Of two searches for the stress-free polar phase, before any neutral vacancy was added, the less distorted cell was kept, which lay 38% of the way to another phase or variant. The other, at 40%, was 6 meV per formula unit lower in r²SCAN+rVV10. The polar phase's ions don't respond linearly to fields of ±1 MV/cm in r²SCAN+rVV10, so its linear values may hold only for much smaller ones.", "r²SCAN": 0.3, "PBEsol": 0.28, "HSE06": 0.39}, {"member": "Yb", "note": "In every method the polar cell lies 38 to 41% of the way from the pure phase to the tetragonal phase, so its piezoelectric constants can be far from an undistorted one's.", "r²SCAN": 0.66, "PBEsol": 0.8, "LDA": -0.59, "HSE06": 0.84}, {"member": "Lu", "note": "In every method the polar cell lies 37 to 40% of the way from the pure phase to the tetragonal phase, so its piezoelectric constants can be far from an undistorted one's.", "r²SCAN": 0.79, "PBEsol": 0.9, "LDA": -0.37, "HSE06": 1.03}, {"member": "Sb", "note": "Its own record lists a doubt. The polar phase's softest strain has a modulus of 57 GPa in r²SCAN+rVV10, 48 GPa in r²SCAN, 52 GPa in PBEsol, 63 GPa in LDA and 25 GPa in HSE06, so the constants d that involve it are uncertain.", "r²SCAN": -3.28, "PBEsol": -3.48, "LDA": -3.51, "HSE06": -6.54}, {"member": "Bi", "note": "Its own record lists a doubt. Of two searches for the stress-free polar phase, before any neutral vacancy was added, the less distorted cell was kept, which lay 17% of the way to another phase or variant. The other, at 26%, was 4 meV per formula unit lower in r²SCAN+rVV10. The polar phase's softest strain has a modulus of 27 GPa in r²SCAN+rVV10, 34 GPa in r²SCAN, 15 GPa in PBEsol, 43 GPa in LDA and 20 GPa in HSE06, so the constants d that involve it are uncertain.", "r²SCAN": -2.9, "PBEsol": -4.33, "LDA": -4.49, "HSE06": -2.54}, {"member": "Cr", "note": "In r²SCAN+rVV10, r²SCAN and HSE06 the polar cell lies 27 to 30% of the way from the pure phase to the tetragonal phase, so its piezoelectric constants can be far from an undistorted one's. The polar phase's ions don't respond linearly to fields of ±1 MV/cm in r²SCAN+rVV10, so its linear values may hold only for much smaller ones.", "r²SCAN": -6.9, "PBEsol": -6.19, "HSE06": -8.5}, {"member": "Fe", "note": "Its own record lists a doubt. In PBEsol the polar phase's gap is under 0.6 eV, where a functional's error in the gap can weigh heavily on the responses.", "r²SCAN": -7.78, "PBEsol": -7.36, "HSE06": -6.67}, {"member": "Pr", "note": "No value in r²SCAN+rVV10. It relaxed to a structure nearer to the tetragonal phase."}, {"member": "Tb", "note": "In every method the polar cell lies 35 to 36% of the way from the pure phase to the tetragonal phase, so its piezoelectric constants can be far from an undistorted one's. Of two searches for the stress-free polar phase, before any neutral vacancy was added, the less distorted cell was kept, which lay 36% of the way to another phase or variant. The other, at 42%, was 11 meV per formula unit lower in r²SCAN+rVV10.", "r²SCAN": -0.56, "PBEsol": -0.56, "HSE06": -0.3}, {"member": "Ho", "note": "In every method the polar cell lies 37% of the way from the pure phase to the tetragonal phase, so its piezoelectric constants can be far from an undistorted one's. Of two searches for the stress-free polar phase, before any neutral vacancy was added, the less distorted cell was kept, which lay 37% of the way to another phase or variant. The other, at 41%, was 8 meV per formula unit lower in r²SCAN+rVV10.", "r²SCAN": 0.0, "PBEsol": -0.03, "HSE06": 0.15}, {"member": "Tm", "note": "In every method the polar cell lies 39 to 42% of the way from the pure phase to the tetragonal phase, so its piezoelectric constants can be far from an undistorted one's.", "r²SCAN": 0.64, "PBEsol": 0.82, "LDA": -0.63, "HSE06": 0.7}]}, {"quantity": "the tetragonal phase's mean static permittivity", "methods_and_checks": ["DFT, for one domain at 0 K, from structures that the learned potential PET-MAD proposed. Each functional has its own relaxations. Against measurements, the static permittivity of stress-free cells in r²SCAN+rVV10 had errors of −31 to +145% (8 values) in HfO2 and its alloys and −11 to +27% (6 values) in ZrO2 and its alloys."], "members": [{"member": "Al", "note": "In every method the tetragonal cell has distorted with the cell's own period, and only 55 to 62% of the Hf and Zr that could have eight bonds keep them. That can halve its permittivity.", "r²SCAN+rVV10": 24.9, "r²SCAN": 25.7, "PBEsol": 27.2, "LDA": 25.3, "HSE06": 24.1}, {"member": "Y", "note": "In r²SCAN+rVV10 it's nearer to the cubic phase than to the tetragonal one. In r²SCAN, PBEsol, LDA and HSE06 the tetragonal cell has distorted with the cell's own period, and only 49 to 74% of the Hf and Zr that could have eight bonds keep them. That can halve its permittivity.", "r²SCAN+rVV10": 32.5, "r²SCAN": 33.1, "PBEsol": 35.0, "LDA": 30.7, "HSE06": 30.9}, {"member": "La", "note": "In r²SCAN+rVV10 it's nearer to the cubic phase than to the tetragonal one. In every method the tetragonal cell has distorted with the cell's own period, and only 31 to 43% of the Hf and Zr that could have eight bonds keep them. That can halve its permittivity.", "r²SCAN+rVV10": 31.4, "r²SCAN": 32.1, "PBEsol": 33.6, "LDA": 31.0, "HSE06": 30.6}, {"member": "Gd", "note": "In r²SCAN+rVV10 it's nearer to the cubic phase than to the tetragonal one. In every method the tetragonal cell has distorted with the cell's own period, and only 49 to 74% of the Hf and Zr that could have eight bonds keep them. That can halve its permittivity.", "r²SCAN+rVV10": 35.3, "r²SCAN": 34.9, "PBEsol": 36.9, "LDA": 31.6, "HSE06": 33.4}, {"member": "Sc", "r²SCAN+rVV10": 29.4, "r²SCAN": 30.8, "PBEsol": 31.3, "LDA": 29.2, "HSE06": 29.3}, {"member": "Nd", "note": "In r²SCAN+rVV10 it's nearer to the cubic phase than to the tetragonal one. In every method the tetragonal cell has distorted with the cell's own period, and only 37 to 43% of the Hf and Zr that could have eight bonds keep them. That can halve its permittivity.", "r²SCAN+rVV10": 33.4, "r²SCAN": 33.6, "PBEsol": 34.4, "LDA": 38.9, "HSE06": 31.7}, {"member": "Sm", "note": "In r²SCAN+rVV10 it's nearer to the cubic phase than to the tetragonal one. In r²SCAN+rVV10, r²SCAN, PBEsol and HSE06 the tetragonal cell has distorted with the cell's own period, and only 43 to 74% of the Hf and Zr that could have eight bonds keep them. That can halve its permittivity. In r²SCAN+rVV10 the tetragonal cell would deform if it were wholly free, so its permittivity is only that of a held cell. The other methods weren't tested for that.", "PBEsol": 40.1, "LDA": 32.7, "HSE06": 33.0}, {"member": "Dy", "note": "In r²SCAN+rVV10 it's nearer to the cubic phase than to the tetragonal one. In r²SCAN, PBEsol, LDA and HSE06 the tetragonal cell has distorted with the cell's own period, and only 43 to 74% of the Hf and Zr that could have eight bonds keep them. That can halve its permittivity.", "r²SCAN+rVV10": 33.3, "r²SCAN": 33.7, "PBEsol": 35.6, "LDA": 31.0, "HSE06": 32.0}, {"member": "Er", "note": "In r²SCAN+rVV10 it's nearer to the cubic phase than to the tetragonal one. In r²SCAN, PBEsol, LDA and HSE06 the tetragonal cell has distorted with the cell's own period, and only 43 to 74% of the Hf and Zr that could have eight bonds keep them. That can halve its permittivity.", "r²SCAN+rVV10": 32.4, "r²SCAN": 32.1, "PBEsol": 35.1, "LDA": 30.9, "HSE06": 30.5}, {"member": "Yb", "note": "In r²SCAN+rVV10 it's nearer to the cubic phase than to the tetragonal one. In r²SCAN, LDA and HSE06 the tetragonal cell has distorted with the cell's own period, and only 49 to 74% of the Hf and Zr that could have eight bonds keep them. That can halve its permittivity.", "r²SCAN+rVV10": 32.3, "r²SCAN": 30.4, "PBEsol": 35.4, "LDA": 31.1, "HSE06": 29.2}, {"member": "Lu", "note": "In r²SCAN+rVV10 it's nearer to the cubic phase than to the tetragonal one. In r²SCAN and HSE06 the tetragonal cell has distorted with the cell's own period, and only 55 to 62% of the Hf and Zr that could have eight bonds keep them. That can halve its permittivity. The other methods are in a less distorted form.", "r²SCAN+rVV10": 35.0, "r²SCAN": 32.8, "PBEsol": 37.5, "LDA": 29.5, "HSE06": 30.8}, {"member": "Sb", "note": "In every method the tetragonal cell has distorted with the cell's own period, and only 49 to 68% of the Hf and Zr that could have eight bonds keep them. That can halve its permittivity.", "r²SCAN+rVV10": 33.2, "r²SCAN": 32.9, "PBEsol": 35.1, "LDA": 35.3, "HSE06": 30.5}, {"member": "Bi", "note": "In r²SCAN, PBEsol and HSE06 the tetragonal cell has distorted with the cell's own period, and only 43 to 62% of the Hf and Zr that could have eight bonds keep them. That can halve its permittivity. The other methods are in a less distorted form. In r²SCAN+rVV10 the tetragonal cell would deform if it were wholly free, so its permittivity is only that of a held cell. The other methods weren't tested for that.", "PBEsol": 42.9, "HSE06": 45.9}, {"member": "Cr", "note": "In every method the tetragonal cell has distorted with the cell's own period, and only 49 to 55% of the Hf and Zr that could have eight bonds keep them. That can halve its permittivity. In LDA the tetragonal phase's gap is under 0.6 eV, where a functional's error in the gap can weigh heavily on the responses.", "r²SCAN+rVV10": 27.4, "r²SCAN": 28.9, "PBEsol": 30.1, "LDA": 30.3, "HSE06": 30.7}, {"member": "Fe", "note": "In r²SCAN+rVV10, r²SCAN, PBEsol and HSE06 the tetragonal cell has distorted with the cell's own period, and only 49 to 62% of the Hf and Zr that could have eight bonds keep them. That can halve its permittivity. The other methods are in a less distorted form. In LDA the tetragonal phase's gap is under 0.6 eV, where a functional's error in the gap can weigh heavily on the responses.", "r²SCAN+rVV10": 35.0, "r²SCAN": 36.6, "PBEsol": 39.8, "LDA": 36.1, "HSE06": 33.9}, {"member": "Pr", "note": "In r²SCAN+rVV10 it's nearer to the cubic phase than to the tetragonal one. In every method the tetragonal cell has distorted with the cell's own period, and only 31 to 43% of the Hf and Zr that could have eight bonds keep them. That can halve its permittivity.", "r²SCAN+rVV10": 32.1, "r²SCAN": 32.9, "PBEsol": 33.7, "LDA": 31.6, "HSE06": 31.1}, {"member": "Tb", "note": "In r²SCAN+rVV10 it's nearer to the cubic phase than to the tetragonal one. In every method the tetragonal cell has distorted with the cell's own period, and only 49 to 74% of the Hf and Zr that could have eight bonds keep them. That can halve its permittivity.", "r²SCAN+rVV10": 34.0, "r²SCAN": 34.5, "PBEsol": 36.1, "LDA": 31.3, "HSE06": 33.0}, {"member": "Ho", "note": "In r²SCAN+rVV10 it's nearer to the cubic phase than to the tetragonal one. In r²SCAN, PBEsol, LDA and HSE06 the tetragonal cell has distorted with the cell's own period, and only 43 to 74% of the Hf and Zr that could have eight bonds keep them. That can halve its permittivity.", "r²SCAN+rVV10": 32.7, "r²SCAN": 33.0, "PBEsol": 35.3, "LDA": 30.9, "HSE06": 31.2}, {"member": "Tm", "note": "In r²SCAN+rVV10 it's nearer to the cubic phase than to the tetragonal one. In r²SCAN, LDA and HSE06 the tetragonal cell has distorted with the cell's own period, and only 49 to 74% of the Hf and Zr that could have eight bonds keep them. That can halve its permittivity.", "r²SCAN+rVV10": 32.2, "r²SCAN": 31.3, "PBEsol": 35.0, "LDA": 30.8, "HSE06": 29.9}]}, {"quantity": "the monoclinic phase's mean static permittivity", "methods_and_checks": ["DFT, for one domain at 0 K, from structures that the learned potential PET-MAD proposed. Each functional has its own relaxations. Against measurements, the static permittivity of stress-free cells in r²SCAN+rVV10 had errors of −31 to +145% (8 values) in HfO2 and its alloys and −11 to +27% (6 values) in ZrO2 and its alloys."], "members": [{"member": "Al", "r²SCAN+rVV10": 19.4, "r²SCAN": 19.9, "PBEsol": 20.3, "LDA": 19.2, "HSE06": 19.4}, {"member": "Y", "r²SCAN+rVV10": 18.7, "r²SCAN": 19.1, "PBEsol": 19.5, "LDA": 18.4, "HSE06": 18.4}, {"member": "La", "r²SCAN+rVV10": 21.5, "r²SCAN": 21.8, "PBEsol": 22.1, "LDA": 21.0, "HSE06": 21.0}, {"member": "Gd", "r²SCAN+rVV10": 19.1, "r²SCAN": 19.6, "PBEsol": 19.9, "LDA": 18.7, "HSE06": 18.9}, {"member": "Sc", "r²SCAN+rVV10": 18.4, "r²SCAN": 18.8, "PBEsol": 19.4, "LDA": 18.2, "HSE06": 18.1}, {"member": "Nd", "r²SCAN+rVV10": 20.9, "r²SCAN": 21.1, "PBEsol": 21.4, "LDA": 20.3, "HSE06": 20.2}, {"member": "Sm", "r²SCAN+rVV10": 19.5, "r²SCAN": 20.0, "PBEsol": 20.2, "LDA": 19.0, "HSE06": 19.2}, {"member": "Dy", "r²SCAN+rVV10": 18.8, "r²SCAN": 19.3, "PBEsol": 19.7, "LDA": 18.5, "HSE06": 18.7}, {"member": "Er", "r²SCAN+rVV10": 18.6, "r²SCAN": 19.0, "PBEsol": 19.4, "LDA": 18.3, "HSE06": 18.4}, {"member": "Yb", "note": "In every method the monoclinic cell lies 29 to 35% of the way from the pure phase to the tetragonal phase, so its permittivity can be far from an undistorted one's.", "r²SCAN+rVV10": 19.7, "r²SCAN": 19.9, "PBEsol": 20.3, "LDA": 19.4, "HSE06": 19.3}, {"member": "Lu", "note": "In every method the monoclinic cell lies 27 to 33% of the way from the pure phase to the tetragonal phase, so its permittivity can be far from an undistorted one's.", "r²SCAN+rVV10": 19.5, "r²SCAN": 19.7, "PBEsol": 20.2, "LDA": 19.1, "HSE06": 19.2}, {"member": "Sb", "r²SCAN+rVV10": 23.0, "r²SCAN": 23.6, "PBEsol": 23.9, "LDA": 22.3, "HSE06": 22.9}, {"member": "Bi", "r²SCAN+rVV10": 22.1, "r²SCAN": 22.6, "PBEsol": 22.9, "LDA": 21.7, "HSE06": 22.0}, {"member": "Cr", "note": "Its own record lists a doubt. In PBEsol the monoclinic phase's gap is under 0.6 eV, where a functional's error in the gap can weigh heavily on the responses.", "r²SCAN+rVV10": 18.8, "r²SCAN": 19.2, "PBEsol": 20.8, "HSE06": 18.4}, {"member": "Fe", "note": "Its own record lists a doubt. In PBEsol the monoclinic phase's gap is under 0.6 eV, where a functional's error in the gap can weigh heavily on the responses. In the monoclinic phase the DFT code warned of lower_energy_magnetic_state.", "r²SCAN+rVV10": 19.9, "r²SCAN": 20.2, "PBEsol": 21.4, "HSE06": 19.2}, {"member": "Pr", "r²SCAN+rVV10": 21.0, "r²SCAN": 21.2, "PBEsol": 21.6, "LDA": 20.4, "HSE06": 20.4}, {"member": "Tb", "r²SCAN+rVV10": 19.0, "r²SCAN": 19.4, "PBEsol": 19.8, "LDA": 18.6, "HSE06": 18.8}, {"member": "Ho", "r²SCAN+rVV10": 18.7, "r²SCAN": 19.1, "PBEsol": 19.5, "LDA": 18.4, "HSE06": 18.5}, {"member": "Tm", "note": "In every method the monoclinic cell lies 29 to 36% of the way from the pure phase to the tetragonal phase, so its permittivity can be far from an undistorted one's.", "r²SCAN+rVV10": 20.0, "r²SCAN": 20.1, "PBEsol": 20.5, "LDA": 19.6, "HSE06": 19.5}], "agreement": {"all methods": {"on_each_member's_sign": {"agree": 19, "disagree": 0}, "on_each_pair's_order": {"agree": 128, "disagree": 9, "too_close_to_tell": 34}}, "r²SCAN against r²SCAN+rVV10": {"on_each_member's_sign": {"agree": 19, "disagree": 0}, "on_each_pair's_order": {"agree": 143, "disagree": 0, "too_close_to_tell": 28}, "mean_difference": 0.368, "mean_absolute_difference_as_percent_of_the_mean_size": 1.9, "mean_absolute_difference_in_changes_between_members_as_percent_of_their_mean_size": 11.0}, "PBEsol against r²SCAN+rVV10": {"on_each_member's_sign": {"agree": 19, "disagree": 0}, "on_each_pair's_order": {"agree": 135, "disagree": 6, "too_close_to_tell": 30}, "mean_difference": 0.853, "mean_absolute_difference_as_percent_of_the_mean_size": 4.3, "mean_absolute_difference_in_changes_between_members_as_percent_of_their_mean_size": 23.5}, "HSE06 against r²SCAN+rVV10": {"on_each_member's_sign": {"agree": 19, "disagree": 0}, "on_each_pair's_order": {"agree": 142, "disagree": 0, "too_close_to_tell": 29}, "mean_difference": -0.321, "mean_absolute_difference_as_percent_of_the_mean_size": 1.6, "mean_absolute_difference_in_changes_between_members_as_percent_of_their_mean_size": 16.5}, "LDA against r²SCAN+rVV10": {"on_each_member's_sign": {"agree": 17, "disagree": 0}, "on_each_pair's_order": {"agree": 114, "disagree": 0, "too_close_to_tell": 22}, "mean_absolute_difference_as_percent_of_the_mean_size": 2.0, "mean_absolute_difference_in_changes_between_members_as_percent_of_their_mean_size": 10.7}}}]}